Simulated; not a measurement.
{"formula": "Ag3PSe4", "space_group": "I-42m", "property": "electric field gradients and quadrupole couplings", "method": {"name": "r²SCAN+rVV10", "program": "dft", "known_error": "In our tests on 74 crystals, 83 quadrupole couplings of various elements lay typically 10% from the measured ones, and within 25% four times in five, though small ones can be far off."}, "notes": ["The gradients are for atoms at rest. Vzz is the tensor's principal value of largest size. A site's number counts its element's sites in the structure's order.", "The remaining notes are on the crystal's structure and ground state.", "r²SCAN+rVV10 puts Cu's and Ag's filled d levels too high, so such a compound's gap is typically 0.6 to 1.1 eV too narrow, and can close."], "values": {"sites": {"Ag1": {"Vzz_1e21_V_per_m2": 10.8, "asymmetry": 0.0, "Vzz_axis": "along c"}, "Ag2": {"Vzz_1e21_V_per_m2": -2.62, "asymmetry": 0.0, "Vzz_axis": "along c"}, "P": {"Vzz_1e21_V_per_m2": 0.054, "asymmetry": 0.0}, "Se": {"Vzz_1e21_V_per_m2": 43.5, "asymmetry": 0.04}}}, "structure": {"cell": {"a": 5.931, "c": 11.221}, "sites": [["Ag", "2a", 0, 0, 0], ["Ag", "4d", 0, 0.5, 0.25], ["P", "2b", 0, 0, 0.5], ["Se", "8i", 0.2183, 0.2183, 0.386]], "relaxed_in": "r²SCAN+rVV10", "starting_structure": "a calculated one from the Open Quantum Materials Database"}, "ground_state": {"method": "r²SCAN+rVV10", "program": "dft", "energy_above_hull_meV_per_atom": 41, "magnetic_order": "none"}, "notes_on_the_results": {"notes": ["By Löwdin's projections, Ag1's d orbitals hold 9.90 electrons, and dxy + dx²−y² − (dxz + dyz)/2 − dz² is +0.02, with z along the axis of Vzz; Ag2's d orbitals hold 9.88 electrons, and dxy + dx²−y² − (dxz + dyz)/2 − dz² is −0.01, with z along the axis of Vzz. These counts move charge from anions to cations, so they compare only between sites with like neighbours, and to about 0.03 electron. A positive imbalance makes Vzz more positive, but uneven p orbitals, which aren't counted, often outweigh it.", "The remaining notes are on the crystal's structure and ground state.", "Another structure of this formula, one from the Materials Project in space group Pmn2_1, lies 26 meV per atom below the crystal."]}, "run_times": {"this_property": ["r²SCAN+rVV10 single point with electric field gradients (8 atoms, 200 k-points): 17 s on 4 vCPUs (AMD EPYC).", "r²SCAN+rVV10 single point (8 atoms, 200 k-points): 25 s on 4 vCPUs (AMD EPYC).", "Together these used 2.8 vCPU-minutes."]}}